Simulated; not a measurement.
{"formula": "Ba3Ta2O7", "space_group": "I4/mmm", "property": "plasma frequency and Fermi velocity", "method": {"name": "r²SCAN", "program": "The DFT code and BoltzTraP2 26.3.1", "known_error": "In our tests on 28 metals, its plasma frequencies missed the measured ones by 13% in the median and were mostly too high, most of all in the magnets Fe and FeSn, at 1.7 and 2.6 times the measured."}, "notes": ["BoltzTraP2 interpolated the bands from 119 irreducible k-points. The sums over the Fermi surface are at 300 K, without spin–orbit coupling. The plasma frequency is Drude's, unscreened. All electrons are taken to have one mean free path λ, which isn't calculated. Correlations that make electrons heavier are left out."], "structure": {"cell": {"a": 4.082, "c": 21.663}, "sites": [["Ba", "2a", 0, 0, 0], ["Ba", "4e", 0, 0, 0.1864], ["Ta", "4e", 0, 0, 0.4051], ["O", "2b", 0, 0, 0.5], ["O", "4e", 0, 0, 0.3102], ["O", "8g", 0, 0.5, 0.0948]], "relaxed_in": "r²SCAN", "starting_structure": "a calculated one from the Alexandria database"}, "values": {"plasma_frequency_eV": 3.39, "rms_fermi_velocity_1e5_m_per_s": 5.45, "resistivity_times_mean_free_path_1e-16_ohm_m2": 24.1, "lowest_plasma_frequency_eV": 1.3, "highest_plasma_frequency_eV": 4.05, "resistivity_times_mean_free_path_along_best_axis_1e-16_ohm_m2": 17.0, "resistivity_times_mean_free_path_along_worst_axis_1e-16_ohm_m2": 145}, "ground_state": {"method": "r²SCAN", "program": "dft", "energy_above_hull_meV_per_atom": 44, "magnetic_order": "none"}, "notes_on_the_results": {"notes": ["The plasma frequency is 4.05 eV in the ab plane and 1.30 along c, with a root mean square of 3.39.", "The resistivity times λ is 17.0 × 10⁻¹⁶ Ω m² in the ab plane and 145 along c, with a harmonic mean of 24.1."]}, "run_times": {"this_property": ["r²SCAN single point with band energies (12 atoms, 256 k-points, bands at 60 k-points): 27 s on 4 vCPUs (Intel Xeon).", "r²SCAN single point with band energies, 2 runs (12 atoms, 256 k-points): 9 s (bands at 119 k-points) and 14 s (bands at 320 k-points) on 16 vCPUs (AMD EPYC).", "BoltzTraP2, band interpolation and Boltzmann transport, 2 runs (12 atoms, 5 bands): 3 s (60 irreducible k-points) and 3 s (119 irreducible k-points) on 4 vCPUs (AMD EPYC).", "Together these used 8.3 vCPU-minutes."]}}